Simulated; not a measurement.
{"step": "MoF6* + Zn* → MoF5* + ZnF*", "face": "Mo(110)", "about": "Part of a network of reactions for the thermal atomic layer deposition of Mo on itself. The slab was cut from the crystal at rev-vdW-DF2's lattice (a = 3.149 Å), and is 6.7 Å thick, with its lowest 50% of atoms held. In rev-vdW-DF2's tests of this slab with Cl, CO and an adatom, a finer k-mesh than the energies' moved an energy of adsorption by up to 0.03 eV (1.5%), a wider cell (where the site was the same) by 0.02 eV (0.8%), and more held layers by 0.02 eV (0.9%), where the percentages are of those energies' mean size. ", "method": "Plane-wave PAW DFT in our DFT code. rev-vdW-DF2 made the structures and vibrations, from starts that learned potentials proposed, and r²SCAN+rVV10, optB88-vdW and RPBE are single points on those structures. optB88-vdW is close kin to rev-vdW-DF2, so their agreement shows little, and RPBE has no dispersion, so it binds large fragments too weakly. A star marks what is adsorbed. Each fragment is alone in its cell on a clean face, where a film that grows is crowded and rough. Energies are electronic, with no zero-point energy unless they say so. The slab is Mo64, with its lowest 32 atoms held, in a cell of 1.12 nm² by 25 Å, with a dipole correction. Its k-mesh is 2×2 shifted for structures and 3×3 for energies, which are extrapolated from a Gaussian smearing of 0.2 eV. Each energy had a search for lower electronic states. rev-vdW-DF2's also tested for a magnet, and the other methods have spin only where it found one. Wavenumbers are with the slab held still, so by the reduced mass the stretch of a bond to one of its atoms is too low, by up to about half where that atom is much the lighter. Reactants and products are each at their lowest found, and apart, from runs that aren't among those timed here. For a metal complex that any cycle doses, a whole silane, H2, O2, O3 and N2O, that is only among the forms in which it lands from the gas. Atoms count as bonded within 1.22 times the sum of their covalent radii plus 0.1 Å, and hollows of different stacking aren't told apart.", "search": "The learned potential PET-MAD began 36 scans and 80 guesses with the bonds half made, and refined the lowest. Another learned potential climbed from 32 copies of the lowest tops. DFT tried 1 of the lowest paths, and a lower one may exist. Moves between sites and conformers are taken to be faster than the step. One calculator jumped between all these structures, which is the likely cause of any warning on its trajectory's energy.", "known_errors": ["Against 15 barriers of small molecules on Ru, Rh, Ir and NiAl, derived from measurements (three are those of functionals that match molecular beams, one of them RPBE), the mean absolute error was 0.41 eV (46% of the mean size) in rev-vdW-DF2, 0.50 (55%) in r²SCAN+rVV10, 0.35 (39%) in optB88-vdW and 0.16 (18%) in RPBE. On average rev-vdW-DF2 put the 7 from the gas 0.56 eV (77%) too low, the 5 splittings on the surface 0.29 eV (31%) too low and the 3 recombinations 0.28 eV (22%) too high. In rev-vdW-DF2, 29 differences between them of over 0.2 eV (0.87 on average) were 58% off, and 86% had the right sign. So rev-vdW-DF2 missed our pass mark (0.2 eV and 25%, with differences under 50% off and 85% right in sign). RPBE met it. Trends between faces are barely tested. No measured case had a halogen, a precursor or a large ligand, or was on Mo or a silicide.", "In all 26 whole reactions that were checked against tabulated enthalpies (of metal halides, carbonyls and RuO₄), all four methods put the way from the gaseous precursor to the film too far uphill, by a mean 1.6 to 1.9 eV a molecule (47% to 57% of the mean size). Their spread doesn't show this error, and how it's shared among the steps is unknown.", "A random 162 steps were searched again on PET-MAD alone, about three times as hard and from another seed. In rev-vdW-DF2 its top was over 0.1 eV lower (about 14% of a typical barrier) in 24, and that much higher in 11. Only 10 of the lower ones were converged saddles that lead to the products, and those were at most 0.5 eV lower.", "As a test of the program alone, VASP made r²SCAN+rVV10 single points on the same structures for 1099 steps of smaller fragments without spin. Its barriers differed from our DFT code's by a mean 0.004 eV (0.6% of their mean size), and by at most 0.03."], "outcome": "On the lowest proposed path DFT couldn't converge this step's saddle, so the barrier is only an estimate, which may be too high or too low. The top is no stationary point: DFT relaxed it with its reacting coordinates held where PET-MAD's path was highest, and with springs on any other bond within the adsorbate that was about to part. Its distances from the slab were held too, as a first relaxation slid away from that point or was otherwise unsound. ", "reaction_energy_eV": {"rev-vdW-DF2": -1.56, "r²SCAN+rVV10": -1.55, "optB88-vdW": -1.5, "RPBE": -1.37, "range": "0.19 eV, 13% of their mean size (0.06 eV without RPBE)", "signs": "agree"}, "in_rev-vdW-DF2": {"apart": {"MoF6*": "Mo to 2 Mo; F to 1 Mo (×4)", "Zn*": "Zn to 4 Mo", "MoF5*": "Mo to 4 Mo; F to 1 Mo (×4)", "ZnF*": "Zn to 3 Mo; F to 1 Mo"}, "at_the_top": {"bonds_to_the_slab_Å": {"F3–Mo(s)": [2.11], "F5–Mo(s)": [2.12], "F7–Mo(s)": [2.1], "Zn8–Mo(s)": [2.62, 2.68, 2.91]}, "own_bonds_Å": {"Mo1–F2": 1.88, "Mo1–F3": 2.08, "Mo1–F4": 1.86, "Mo1–F5": 2.4, "Mo1–F6": 1.85, "Mo1–F7": 2.03}, "bader_charge_e": -1.3, "bader_charges_e": {"Mo1": 2.46, "F2": -0.6, "F3": -0.72, "F4": -0.57, "F5": -0.75, "F6": -0.57, "F7": -0.7, "Zn8": 0.16}, "work_function_eV": {"clean": 4.84, "with_it": 5.51}, "d_band_centre_of_the_bonded_atoms_when_clean_eV": -0.21, "moment_of_the_cell_μB": 1.82, "largest_move_of_a_slab_atom_Å": 0.12, "wavenumbers_cm-1": "83i 50i 8 28 52 59 70 80 93 111 133 149 152 170 172 185 265 270 318 381 413 601 641 650"}}, "notes": ["MoF6* is taken as it lands from the gas, with no full bond from its Mo to the slab. A form with one may be much lower, and may be the one in which it lands on another face.", "Past the top further bonds part, to give MoF4* + ZnF* + F*, so the path doesn't end at the equation's products, and any backward rate follows only from detailed balance."], "run_times": ["a search for a fragment's poses with the learned potential PET-MAD (71 atoms): 204 s on 16 vCPUs (AMD EPYC).", "a search for a step's saddles with the learned potential PET-MAD (72 atoms): 2,045 s on 16 vCPUs (Intel Xeon).", "rev-vdW-DF2 search for a saddle and its ends in our DFT code, with the learned potential PET-MAD choosing the steps (72 atoms): 11,093 s on 16 vCPUs (Intel Xeon).", "rev-vdW-DF2 relaxation of a slab in our DFT code (64 atoms): 29 s on 16 vCPUs (AMD EPYC).", "rev-vdW-DF2 single point on a slab in our DFT code, with a search for lower electronic states, 3 runs (64 to 72 atoms): 20 to 1,092 s each on 16 vCPUs (AMD EPYC, Intel Xeon).", "r²SCAN+rVV10 single point on a slab in our DFT code, with a search for lower electronic states, 2 runs (64 to 72 atoms): 166 to 1,225 s each on 16 vCPUs (AMD EPYC, Intel Xeon).", "optB88-vdW single point on a slab in our DFT code, with a search for lower electronic states, 2 runs (64 to 72 atoms): 41 to 838 s each on 16 vCPUs (AMD EPYC, Intel Xeon).", "RPBE single point on a slab in our DFT code, with a search for lower electronic states, 2 runs (64 to 72 atoms): 45 to 237 s each on 16 vCPUs (AMD EPYC).", "searches for saddles and their ends with a learned potential, and not DFT (72 atoms): 20 s on one shared H100.", "rev-vdW-DF2 relaxation of a held top in our DFT code, with the learned potential PET-MAD choosing the steps (72 atoms): 555 s on 16 vCPUs (Intel Xeon).", "rev-vdW-DF2 force constants of an adsorbate by finite differences in our DFT code, 2 runs (72 atoms): 686 to 1,341 s each on 16 vCPUs (AMD EPYC, Intel Xeon)."]}